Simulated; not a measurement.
{"formula": "LaRuGe", "space_group": "P4/nmm", "property": "Bader charges", "method": {"name": "r²SCAN, with Bader's analysis of the density", "program": "our DFT code", "known_error": "In our tests on over 100 crystals, our DFT code's and VASP's mean charges of an element differed by 0.01 e in the median, and by about 0.3 e at most, in perchlorates, where our DFT code's match a calculation with all the electrons."}, "notes": ["A Bader charge is not an oxidation state: in a salt it's usually smaller, and in an alloy it also counts how the atoms share the space.", "Our own script averages the atoms' charges, and gives any maximum of the density on a bond between two like atoms of a non-metal or metalloid to those atoms.", "Electrons between the atoms, as in an electride, count as an atom's unless the density has a maximum there."], "values": {"mean_charges_e": {"La": 1.28, "Ru": -0.68, "Ge": -0.6}, "mean_basin_volumes_Å3": {"La": 25.8, "Ru": 18.4, "Ge": 22.4}}, "structure": {"origin_choice": 2, "cell": {"a": 4.338, "c": 7.077}, "sites": [["La", "2c", 0.25, 0.25, 0.3073], ["Ru", "2a", 0.75, 0.25, 0], ["Ge", "2c", 0.25, 0.25, 0.8193]], "relaxed_in": "r²SCAN", "starting_structure": "a calculated one from the Materials Project"}, "ground_state": {"method": "r²SCAN", "program": "our DFT code", "energy_above_hull_meV_per_atom": 0, "magnetic_order": "none"}, "run_times": {"this_property": ["Our DFT code, r²SCAN single point with Bader charges (6 atoms, 640 k-points): 17 s on 4 vCPUs (AMD EPYC)."]}}